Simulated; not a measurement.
{"formula": "PbBAsO5", "space_group": "P3_1", "property": "elastic stiffness", "method": {"name": "r²SCAN, from the stresses under strains of about 1% with the atoms relaxed, at 0 K", "program": "dft", "known_error": "In our tests of r²SCAN on semiconductors and insulators without moments, the bulk modulus was typically 6% from the measured one (167 crystals), and the shear modulus 4%, mostly too high (57)."}, "notes": ["The constants are the independent ones, in Voigt's notation, with x along a and y in the plane of a and b.", "The first three moduli are a polycrystal's, as Hill's means of Reuss's and Voigt's bounds, and they give the sound speeds and the Debye temperature. The hydrostatic bulk modulus is a single crystal's, in the limit of zero pressure. The minimum conductivity is Cahill's estimate of what vibrations alone would carry in the same solid fully disordered, at high temperature, and isn't the crystal's.", "An elastically stable crystal can still have unstable vibrations.", "The values leave out spin–orbit coupling.", "The remaining notes are on the crystal's structure and ground state.", "The gap in r²SCAN is typically 20 to 30% too narrow, by our tests.", "With spin–orbit coupling a gap in r²SCAN is usually too narrow, so it needn't be nearer the real one than the gap without."], "structure": {"cell": {"a": 7.157, "c": 6.932}, "sites": [["Pb", "3a", 0.0029, 0.3994, 0], ["B", "3a", 0.1064, 0.0932, 0.3545], ["As", "3a", 0.0042, 0.4066, 0.4994], ["O", "3a", 0.0533, 0.0079, 0.548], ["O", "3a", 0.1321, 0.3174, 0.3435], ["O", "3a", 0.1634, 0.5879, 0.6609], ["O", "3a", 0.337, 0.1538, 0.3082], ["O", "3a", 0.5326, 0.3954, 0.6831]], "relaxed_in": "r²SCAN", "starting_structure": "a calculated one from the Materials Project"}, "values": {"bulk_modulus_GPa": 91.1, "shear_modulus_GPa": 42.8, "young_modulus_GPa": 111, "poisson_ratio": 0.3, "elastically_stable": true, "elastic_constants_GPa": {"C11": 139, "C12": 54.6, "C13": 61.6, "C33": 200, "C44": 37.7, "C14": -1.1, "C15": 1.4}, "density_g_per_cm3": 6.04, "hydrostatic_bulk_modulus_GPa": 89.6, "bulk_modulus_bounds_GPa": [89.6, 92.5], "shear_modulus_bounds_GPa": [42.2, 43.5], "universal_anisotropy_index": 0.19, "bulk_over_shear_modulus": 2.13, "young_moduli_along_x_y_z_GPa": [109, 109, 160], "linear_compressibilities_along_x_y_z_per_TPa": [4.45, 4.45, 2.26], "longitudinal_sound_speed_km_per_s": 4.95, "transverse_sound_speed_km_per_s": 2.66, "mean_sound_speed_km_per_s": 2.97, "debye_temperature_K": 378, "minimum_lattice_thermal_conductivity_W_per_m_K": 1.0}, "measured": ["Measured on PbBAsO5 (phase not stated): density 6.098 g/cm³ (single crystal, X-ray density)."], "ground_state": {"method": "r²SCAN", "program": "dft", "energy_above_hull_meV_per_atom": 3, "magnetic_order": "none"}, "run_times": {"this_property": ["r²SCAN relaxation in a fixed cell for the elastic constants, 5 runs (24 atoms, 80 k-points): from 15 s (2 steps) to 72 s (7 steps) on 16 vCPUs (AMD EPYC), summing to 4.5 min."]}}